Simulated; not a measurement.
{"formula": "Rb2CaZn2O4", "space_group": "C2/m", "property": "refractive index and optical absorption", "method": {"name": "r²SCAN by independent particles, moved to HSE06's gap, without excitons, local fields, phonons or spin–orbit coupling", "program": "dft", "known_error": "In our tests on 54 crystals with direct gaps over 1.2 eV, it missed the refractive index measured below the gap by 3% on average, while Abbe numbers were about a quarter too high, and absorption near the edge was often only half the measured."}, "notes": ["The onsets share the error of HSE06's gap. In our tests on 31 oxides and halides of Zn, Cd, Ga, In, Ge, Sn or Sb, HSE06's gap was nearly always narrower than the measured one, by 0.55 eV on average.", "The remaining notes are on the crystal's structure and ground state.", "The gap in r²SCAN is typically 20 to 30% too narrow, by our tests."], "values": {"refractive_index_at_long_wavelengths": 1.8, "electronic_permittivity": 3.23, "refractive_index_at_589_nm": 1.84, "refractive_index_at_589_nm_by_polarisation": {"nearly perpendicular to the ab plane": 1.8, "along b": 1.85, "at 8° from a": 1.86}, "birefringence_at_long_wavelengths": 0.05, "birefringence_at_589_nm": 0.054, "abbe_number": 27, "onset_of_direct_absorption_at_1_per_μm_eV": 3.62, "onset_above_band_gap_eV": 0.03, "onset_of_direct_absorption_at_10_per_μm_eV": 4.68, "direct_absorption_at_589_nm_per_μm": 0, "efficiency_of_an_ideal_solar_cell_0.5_μm_thick_by_direct_absorption_percent": 0.8}, "structure": {"cell": {"a": 13.419, "b": 3.479, "c": 6.605, "beta": 108.72}, "sites": [["Rb", "4i", 0.1261, 0, 0.5274], ["Ca", "2a", 0, 0, 0], ["Zn", "4i", 0.3293, 0, 0.0259], ["O", "4i", 0.2033, 0, 0.1392], ["O", "4i", 0.4705, 0, 0.2124]], "relaxed_in": "r²SCAN", "starting_structure": "a calculated one from the Alexandria database"}, "ground_state": {"method": "r²SCAN", "program": "dft", "energy_above_hull_meV_per_atom": 33, "magnetic_order": "none"}, "notes_on_the_results": {"notes": ["Every transition is moved up by 1.04 eV, which makes the least direct gap 3.59 eV, as in HSE06. That is also its band gap.", "The transition across r²SCAN's least direct gap, at Γ, is allowed: its Kane energy 2|p|²/m is 2.06 eV, as a mean over polarisations. That is summed over the 2 transitions within about 0.03 eV of the lowest.", "Some polarisation reaches 1 per μm at 3.60 eV, and at 3.85 eV all of them do, a spread of 0.25 eV. The first polarisation lies along b and the last perpendicular to the bc plane, 90° apart.", "Up to 11 eV, the mean ε₂, smoothed by 0.1 eV, has peaks of 1.2 at 5.5 eV and 3.1 at 9.2 eV."]}, "run_times": {"this_property": ["HSE06 single point with band energies (9 atoms, 80 k-points, bands at 4 k-points): 19 s on 16 vCPUs (Intel Xeon).", "r²SCAN single point with independent-particle optics (9 atoms, 135 k-points, 74 bands, k·p interpolation between the k-points): 41 s on 4 vCPUs (Intel Xeon).", "r²SCAN single point with independent-particle optics (9 atoms, 135 k-points, 1 k-point for the optics, 21 empty bands): 18 s on 4 vCPUs (Intel Xeon).", "Together these used 9.0 vCPU-minutes."]}}